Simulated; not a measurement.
{"formula": "K3AuI2", "space_group": "Immm", "property": "electric field gradients and quadrupole couplings", "method": {"name": "r²SCAN+rVV10", "program": "dft", "known_error": "These runs use's own PAW data, which differ from the ground state's."}, "notes": ["The gradients are for atoms at rest. Vzz is the tensor's principal value of largest size. A coupling is the size of eQVzz/h, for the isotope's tabulated quadrupole moment Q (Stone, IAEA, INDC(NDS)-0833, 2021). A site's number counts its element's sites in the structure's order.", "Spin–orbit coupling is left out, which can move the gradients at and beside Au and I. In our tests it moved some heavy elements' by next to nothing, and Bi's in Bi₂Se₃ by over half.", "The remaining notes are on the crystal's structure and ground state.", "In our tests on compounds of Rh, Ir, Pd, Pt or Au with oxygen or a halogen, the gap in r²SCAN+rVV10 was typically 30 to 50% narrower than HSE06's, which may itself be too wide."], "structure": {"cell": {"a": 4.854, "b": 6.89, "c": 14.577}, "sites": [["K", "2a", 0, 0, 0], ["K", "4i", 0, 0, 0.3421], ["Au", "2d", 0.5, 0, 0.5], ["I", "4j", 0.5, 0, 0.169]], "relaxed_in": "r²SCAN+rVV10", "starting_structure": "a calculated one from the Alexandria database"}, "values": {"sites": {"K1": {"Vzz_1e21_V_per_m2": 0.7, "asymmetry": 0.23, "isotope": "39K", "quadrupole_coupling_size_MHz": 1.03, "highest_NQR_line_MHz": 0.518}, "K2": {"Vzz_1e21_V_per_m2": -0.34, "asymmetry": 0.22, "isotope": "39K", "quadrupole_coupling_size_MHz": 0.5, "highest_NQR_line_MHz": 0.252}, "Au": {"Vzz_1e21_V_per_m2": 1.31, "asymmetry": 0.05, "Vzz_axis": "along a", "isotope": "197Au", "quadrupole_coupling_size_MHz": 17.3, "highest_NQR_line_MHz": 8.66}, "I": {"Vzz_1e21_V_per_m2": 1.17, "asymmetry": 0.65, "isotope": "127I", "quadrupole_coupling_size_MHz": 19.5, "highest_NQR_line_MHz": 5.47}}}, "ground_state": {"method": "r²SCAN+rVV10", "program": "dft", "energy_above_hull_meV_per_atom": 53, "magnetic_order": "none"}, "notes_on_the_results": {"notes": ["By Löwdin's projections in the DFT code, Au's d orbitals hold 9.97 electrons, and dxy + dx²−y² − (dxz + dyz)/2 − dz² is 0.00, with z along the axis of Vzz. These counts move charge from anions to cations, so they compare only between sites with like neighbours, and to about 0.03 electron. A positive imbalance makes Vzz more positive, but uneven p orbitals, which aren't counted, often outweigh it.", "The gradient at Au is less sure than the known error says. Those of linear gold(I) were 11 to 38% too small, and those of square-planar gold(III) up to 1.9 mm/s off, most of all where the measured one is near zero."]}, "run_times": {"this_property": ["r²SCAN+rVV10 single point with electric field gradients (6 atoms, 160 k-points): 18 s on 4 vCPUs (Intel Xeon).", "r²SCAN+rVV10 single point (6 atoms, 160 k-points): 29 s on 4 vCPUs (Intel Xeon).", "Together these used 3.1 vCPU-minutes."]}}